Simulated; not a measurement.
{"formula": "Zr11Ni4Au9", "space_group": "Cmmm", "property": "relaxed structure and formation energy", "method": {"name": "r²SCAN", "program": "our DFT code", "known_error": "On alloys and other crystals with few anions or none in our tests, it missed measured formation enthalpies by 0.05 eV per atom and volumes by 1.5% on average. Its competing phases and elements may have used any of our builds. Put on one zero, their energies agreed within 0.13 meV per atom in nine of ten, but about one magnetic run in fifty ended in another state."}, "notes": ["A learned potential took the relaxation's first steps, and DFT finished it. No distortion of lower symmetry was looked for, except any that an order of spins or orbitals brings, so the crystal may be unstable against one.", "The values with spin–orbit coupling rest on a further run, with no atom moved and the spins started along c. All the others leave it out. In our tests on six compounds, our DFT code and VASP differed by 0.01 eV per atom on average in the coupling's effect on the formation energy.", "The hull is built from a list of measured and predicted phases of these elements, in the same method. Most of those were relaxed by a learned potential and then loosely by DFT, which in a few left the potential's cell as it was.", "In our tests the cohesive energies of 22 transition metals missed by 0.4 eV per atom on average, and a compound carries its elements' errors in proportion.", "The states at the Fermi level are averaged over about 0.1 eV.", "A label such as Zr1 counts that element's sites, in the structure's order.", "The formation energy is relative to ω-Zr (lower in r²SCAN than its usual form), ferromagnetic fcc Ni and fcc Au.", "Our list of phases has no other structure of this formula, so none was compared.", "r²SCAN can give a metal moments that are too large, or that the real one lacks, and can choose the wrong order."], "caution": "Some of these results are doubtful; see the notes after them.", "values": {"formation_energy_eV_per_atom": -0.578, "energy_above_hull_meV_per_atom": 9, "cohesive_energy_eV_per_atom": 5.25, "band_gap_eV": 0.0, "states_at_fermi_level_per_eV_per_atom": 0.5, "unenhanced_sommerfeld_coefficient_mJ_per_K2_per_mol_of_atoms": 1.18, "density_g_per_cm3": 11.35, "volume_Å3_per_atom": 18.35, "magnetic_order": "antiferromagnetic", "kind_of_order_is_decided_in_this_method": false, "net_moment_μB_per_formula_unit": 0.0, "formation_energy_with_spin_orbit_eV_per_atom": -0.611, "band_gap_with_spin_orbit_eV": 0.0, "states_at_fermi_level_with_spin_orbit_per_eV_per_atom": 0.48, "dimensions_of_bonding": 3, "is_polar": false, "nearest_neighbours_Å": {"Zr–Ni": 2.64, "Ni–Au": 2.75, "Zr–Au": 2.85}, "neighbours": {"Zr1": "8 Au at 2.92 Å and 4 Zr (2 at 3.30 and 2 at 3.33 Å) [cuboctahedron]", "Zr2 and Zr4": "4 Ni at 2.65 to 2.66 Å, 6 Au at 3.01 to 3.10 Å and 4 Zr at 3.30 to 3.54 Å", "Zr3": "8 Au (4 at 3.02 and 4 at 3.18 Å) and 5 Zr (2 at 3.15, 2 at 3.30 and 1 at 3.33 Å)", "Zr5": "2 Ni at 2.64 Å, 6 Au (2 at 2.85, 2 at 2.90 and 2 at 3.10 Å) and 6 Zr at 3.15 to 3.54 Å", "Ni": "6 Zr (2 at 2.64, 2 at 2.65 and 2 at 2.66 Å) and 3 Au (2 at 2.75 and 1 at 2.80 Å)", "Au1": "4 Ni at 2.80 Å, 8 Zr (4 at 3.07 and 4 at 3.10 Å) and 2 Au at 3.30 Å", "Au2 and Au3": "1 Ni at 2.75 Å, 3 Au (1 at 2.86 to 2.88 and 2 at 3.30 Å) and 8 Zr at 2.85 to 3.18 Å"}, "shortest_distances_of_other_pairs_Å": {"Ni–Ni": 3.3}, "lowest_mixture_of_other_formulas": [{"formula": "ZrAu", "space_group": "P4/nmm", "share_of_atoms": 0.583, "formation_energy_eV_per_atom": -0.599, "structure_is_by_analogy": true}, {"formula": "Zr2Ni2Au", "space_group": "P4/mbm", "share_of_atoms": 0.417, "formation_energy_eV_per_atom": -0.57, "structure_is_from": "OQMD"}], "energy_above_that_mixture_meV_per_atom": 9}, "structure": {"cell": {"a": 13.203, "b": 20.198, "c": 3.302}, "sites": [["Zr", "2a", 0, 0, 0], ["Zr", "4g", 0.3039, 0, 0], ["Zr", "4i", 0, 0.1651, 0], ["Zr", "4i", 0, 0.3704, 0], ["Zr", "8p", 0.2384, 0.169, 0], ["Ni", "8q", 0.1494, 0.4015, 0.5], ["Au", "2c", 0.5, 0, 0.5], ["Au", "8q", 0.1092, 0.268, 0.5], ["Au", "8q", 0.1467, 0.0709, 0.5]], "relaxed_in": "r²SCAN", "before_relaxation": {"source": "a calculated one from the Alexandria database", "space_group": "Cmmm", "cell": {"a": 13.311, "b": 20.335, "c": 3.329}, "sites": [["Zr", "2a", 0, 0, 0], ["Zr", "4g", 0.3031, 0, 0], ["Zr", "4i", 0, 0.1649, 0], ["Zr", "4i", 0, 0.3706, 0], ["Zr", "8p", 0.2389, 0.1696, 0], ["Ni", "8q", 0.1495, 0.4015, 0.5], ["Au", "2c", 0.5, 0, 0.5], ["Au", "8q", 0.1089, 0.2667, 0.5], ["Au", "8q", 0.1454, 0.0714, 0.5]]}}, "notes_on_the_results": {"notes": ["The magnetic order is undecided, since the lowest states are too close to rank with confidence."]}, "run_times": {"relaxation_and_ground_state": ["The learned potential PET-OMat, first guess at the structure, which DFT may not use (24 atoms): 8 s on 4 vCPUs (AMD EPYC).", "Our DFT code, r²SCAN single point (24 atoms, 24 k-points, spin-polarised): 61 s on 4 vCPUs (Intel Xeon).", "Our DFT code, r²SCAN single point, 22 runs: from 16 s (24 atoms, 108 k-points, light settings) to 5.3 min (96 atoms, 36 k-points, spin-polarised, light settings) on 16 vCPUs, summing to 33 min.", "Our DFT code, r²SCAN relaxation (24 atoms, 99 k-points, spin-polarised, 5 steps): 73 s on 16 vCPUs (Intel Xeon).", "Our DFT code, r²SCAN single point with band energies (48 atoms, 104 k-points, bands at 111 k-points, spin-polarised): 9.1 min on 16 vCPUs (Intel Xeon).", "Our DFT code, r²SCAN single point with density of states (48 atoms, 24 k-points, 192-point k-mesh for the density of states, spin-polarised): 2.5 min on 16 vCPUs (Intel Xeon).", "Our DFT code, r²SCAN+SOC single point with density of states (48 atoms, 24 k-points, 192-point k-mesh for the density of states): 19 min on 16 vCPUs (Intel Xeon).", "Together these used 17 vCPU-hours."]}}